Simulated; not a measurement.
{"material": "amorphous Ca₆₈Zr₂₀B₇P₅", "nominal_atomic_percent": {"B": 7.0, "Ca": 68.0, "P": 5.0, "Zr": 20.0}, "how_its_cells_were_made": "The learned potential PET-MAD-S 1.6 cooled 6 melts of about 100 atoms (starting temperature 3700 to 4300 K) at 100 to 120 K/ps, with its pressure corrected to DFT's, to 45% of their starting temperature, and then to 300 K in a few ps. VASP, in r²SCAN at one k-point, without spin, then relaxed each glass's atoms and volume at 0 K. So fast a quench leaves more disorder than a real glass has, and the composition may really crystallise or unmix.", "caution": "Some of these results are doubtful; see the notes after them.", "cell": "Number 3 of 6. One cell's values scatter about the glass's.", "atoms_in_the_cell": {"B": 7, "Ca": 68, "P": 5, "Zr": 20}, "structure": {"method": "A learned potential's quench, relaxed in r²SCAN by VASP.", "cubic_cell_side_angstrom": 15.162, "positions_angstrom": {"B": [[6.16, 8.31, 3.97], [5.43, 6.72, 8.21], [3.53, 10.24, 7.08], [4.49, 5.97, 5.45], [4.89, 5.75, 7.01], [8.78, 12.36, 14.54], [9.31, 10.33, 2.14]], "Ca": [[1.25, 10.55, 1.79], [4.71, 11.87, 14.28], [13.77, 5.71, 2.19], [5.07, 9.86, 2.07], [4.02, 3.79, 12.0], [14.05, 14.77, 10.66], [6.81, 15.05, 4.37], [10.05, 8.39, 13.2], [9.52, 2.51, 4.54], [9.76, 5.04, 7.25], [6.75, 1.48, 11.44], [0.29, 1.53, 7.49], [2.09, 9.3, 13.24], [13.48, 2.3, 4.4], [7.08, 10.23, 12.06], [1.27, 13.1, 7.99], [0.61, 7.32, 9.88], [8.35, 12.33, 6.63], [10.14, 10.77, 9.66], [4.46, 12.77, 6.66], [6.98, 2.24, 1.53], [12.63, 12.98, 8.1], [11.08, 13.98, 4.95], [5.51, 7.76, 14.51], [0.25, 2.68, 1.12], [12.7, 1.46, 13.51], [9.35, 8.93, 6.53], [1.19, 1.58, 12.94], [4.27, 13.06, 2.89], [7.38, 5.16, 12.81], [12.93, 14.59, 1.79], [8.08, 7.15, 9.78], [11.94, 6.96, 10.1], [12.09, 5.13, 13.67], [3.94, 4.17, 0.24], [4.65, 0.44, 14.22], [0.84, 5.47, 13.28], [10.11, 3.51, 10.69], [11.28, 2.69, 1.47], [13.83, 8.48, 14.56], [7.93, 0.95, 7.81], [12.93, 8.94, 6.93], [2.05, 13.16, 12.06], [0.96, 14.43, 4.36], [3.47, 1.57, 2.84], [14.28, 10.63, 10.48], [1.33, 14.09, 0.54], [3.27, 0.74, 9.91], [11.77, 1.73, 7.79], [9.25, 5.84, 0.85], [8.86, 2.19, 14.0], [13.5, 12.65, 13.73], [4.48, 7.17, 10.75], [10.12, 14.67, 10.9], [5.92, 3.69, 5.33], [6.08, 9.5, 8.44], [2.08, 4.84, 4.69], [3.16, 10.55, 9.81], [6.12, 13.18, 10.0], [6.28, 4.24, 8.88], [13.84, 5.31, 6.71], [14.16, 3.61, 10.42], [10.9, 6.48, 4.15], [14.23, 11.47, 5.03], [1.86, 7.1, 1.38], [3.79, 1.12, 6.47], [2.65, 4.66, 8.3], [6.12, 5.88, 2.72]], "P": [[11.85, 10.45, 14.62], [1.01, 6.92, 7.08], [11.1, 11.3, 6.51], [12.13, 12.5, 10.93], [6.03, 2.91, 13.91]], "Zr": [[13.47, 8.8, 3.19], [8.3, 8.57, 3.21], [13.11, 11.07, 1.75], [5.55, 9.99, 5.4], [9.41, 14.89, 2.25], [7.6, 13.51, 13.02], [3.54, 7.79, 6.87], [10.88, 10.57, 3.9], [7.33, 13.7, 0.78], [9.98, 14.47, 14.48], [2.62, 10.38, 4.94], [6.58, 7.06, 5.97], [7.87, 10.49, 0.32], [1.15, 9.76, 7.34], [10.35, 11.87, 12.96], [10.99, 8.83, 1.38], [0.76, 8.1, 4.75], [3.91, 7.67, 3.96], [7.93, 11.89, 3.14], [10.44, 12.15, 1.12]]}}, "density": {"method": "The volume that VASP's r²SCAN gave after the learned potential's quench.", "known_error": "Against 31 measured amorphous metals it was 3% high on average, and its root-mean-square error in a change was 9%.", "g_per_cm3": 2.28}, "resistivity": {"method": "Calculated by the Kubo–Greenwood formula, in r²SCAN without spin, by our plane-wave PAW DFT code, at 500 eV on a shifted 3×3×3 mesh. The formula's delta function is broadened to a half-width of 0.1 eV at 1/e of its height. The conductivity is averaged over the axes. The structure is VASP's relaxed one, with no thermal motion, so the temperature enters only by the Fermi function. Spin–orbit coupling, localisation beyond the cell, and a real sample's impurities, voids and surfaces are left out.", "known_error": "It narrowly missed our bar on 93 measured amorphous metals with under 40% of Mn, Fe and Co. It was about 10% low on average, and the root-mean-square error of the logarithm was 26% (32% among films), against 53% for one constant. By a split made afterwards, the 71 that are based on transition metals give 21% against 28%, with 83% of clearly different pairs in the right order, where our bar is 85%. All ten that measure over 300 µΩ cm came out at 0.4 to 0.7 of that. Only one of the 93 held nitrogen, and none was a boride or phosphide of an early transition metal.", "at_300_k_microohm_cm": 145.0, "at_other_broadenings_microohm_cm": {"0.05 eV": 143.0, "0.2 eV": 154.0, "0.4 eV": 186.0}, "notes_on_the_results": {"cautions": ["Among the checked alloys that were calculated at 100 to 200 µΩ cm, one constant did as well as this method (22%), so a small difference from another such alloy may not be real."]}}, "density_of_states": {"method": "Our sums over the same levels, in r²SCAN without spin, by our plane-wave PAW DFT code, each broadened by exp(−x²/s²) with s = 0.15 eV, and counting both spins.", "known_error": "It wasn't checked against measurements. A measured Sommerfeld coefficient is larger than the bare one, by the electrons' coupling to vibrations and spins.", "at_the_fermi_level_per_ev_and_atom": 1.0}, "notes_on_the_results": {"caution": ["Some or all of this alloy's cells have partly unmixed, into domains about as wide as a cell. So the values can depend on the cell's size, and needn't be a uniform glass's."]}, "run_times": ["r²SCAN ground state and Kubo–Greenwood sums in our DFT code (100 atoms): 660 s on 16 vCPUs (AMD EPYC)."]}